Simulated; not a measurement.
{"material": "amorphous Ge₁₆Te₆₃Se₂₁", "family": "selector and phase-change alloys", "design": {"base": "Te", "second": "Se", "second_percent": 21, "third": "Ge", "third_percent": 16, "fourth": null, "fourth_percent": 0}, "nominal_atomic_percent": {"Ge": 16.0, "Se": 21.0, "Te": 63.0}, "method": "A learned potential (a NEP) cooled 6 melts of about 100 atoms (starting temperature 1200 K) at 0.7 K/ps, under 0.3 GPa, and another, PET-MAD, annealed them. r²SCAN+rVV10 then relaxed each glass's atoms and volume at 0 K. The melts were cooled under a load, which was chosen to bring six trial glasses near their measured densities. So fast a quench leaves more disorder than a real glass has, and the composition may really crystallise or unmix. The cells were relaxed in r²SCAN+rVV10 at one k-point, without spin, first by VASP and then more tightly by our DFT code, which moved a cell's atoms by up to 1.13 Å. The density, the neighbours, the spectrum and HSE06's levels are our DFT code's, of the cells as it left them. The moduli, the formation energy and any dielectric constant are VASP's, of the cells as VASP had left them. A cell counts as relaxed if no force is over 0.15 eV/Å. A learned potential proposes how the ions follow a strain or a field, and directions in which it slides are pinned. That can leave one cell's modulus a fifth too high. The moduli are Voigt's averages, an upper bound. Neighbours are counted within 0.4 Å of the sum of their covalent radii but not across four-membered rings, and their means are over the atoms. The mean bond length averages each kind of bond's median. The formation energy is from the elements' crystals and molecules, whose runs had their own cutoff and k-meshes, with no correction. The electrons' responses are plain r²SCAN's. The spectrum is our DFT code's, of independent electrons on a 2×2×2 mesh, with the empty bands raised by HSE06's shift. Tauc's line is fitted where α is 100,000 to 400,000 per cm. The index is at 1550 nm, from that spectrum alone. The index leaves out the defects' absorption, below the Tauc gap or under 0.25 eV in r²SCAN. From that cut up to the foot of the range of Tauc's fit, or to 0.2 eV above the cut if that is higher, ε₂ is capped by a curve of Tauc's form, (1 − cut/E)², which is scaled to meet the spectrum there, so that ε₂ falls to zero with no step. That shape is a choice. The index's standard error holds the cut and the cap still. A nearly gapless cell's index can be a fifth from the others'. The gap between a cell's HSE06 levels is left out where its gap at Γ in r²SCAN+rVV10 is under 0.25 eV, as such a cell may have a lower state with spin. In plain r²SCAN the mean gap of the cells whose HSE06 gaps are given is 0.58 eV at Γ, but 0.42 eV on the spectrum's mesh, so a gap at Γ can overstate a cell's band gap.", "check_against_measurements": {"summary": "Against measurements on chalcogenide films and glasses, this method's mean error, and its root-mean-square error in a change, were: density 3% low and 4% (32 cases, and 1 with no value); Young's modulus 14% low and 20% (32 cases); index 7% high and 11% (18 cases); dielectric constant κ 4% high and 24% (8 cases, and 2 with no value); Tauc gap 22% low and 29% (27 cases). Over amorphous materials of all sorts, they were 1% high and 2% for 50 bond lengths, and 1% high and 13% for 53 coordination numbers. Between like materials the Tauc gap did no better than predicting no change. There were too few cases to judge dielectric constant κ. No formation energy or thermal conductivity was compared. The check didn't have the cap on the spectrum, or our DFT code's relaxation, spectra and levels, so the errors with those are untested.", "properties": {"density": {"bar": "met", "least_change_taken_as_resolved": "10%"}, "Young's modulus": {"bar": "missed, with an error in a change of 20%, against a bar of 13% and 44% for predicting no change", "least_change_taken_as_resolved": "22%"}, "refractive index": {"bar": "missed, with an error in a change of 11%, against a bar of 3.5% and 22% for predicting no change", "least_change_taken_as_resolved": "13%"}, "mean bond length": {"bar": "missed, with an error in a change of 2.7% among films, against a bar of 2% and 22% for predicting no change", "least_change_taken_as_resolved": "4%"}, "mean coordination number": {"bar": "missed, with an error in a change of 13% (15% among films), against a bar of 10% and 69% for predicting no change", "least_change_taken_as_resolved": "17%"}}, "failed": {"Tauc gap, between like materials": "an error in a change of 29%, against a bar of 9% and 24% for predicting no change"}}, "density_g_per_cm3": {"mean": 5.212, "standard_error": 0.019, "cells": 6}, "youngs_modulus_gpa": null, "refractive_index": {"mean": 3.784, "standard_error": 0.05, "cells": 6}, "tauc_gap_ev": {"mean": 0.813, "standard_error": 0.034, "cells": 6}, "mean_coordination": {"mean": 2.4, "standard_error": 0.024, "cells": 6}, "mean_bond_length_angstrom": {"mean": 2.629, "standard_error": 0.007, "cells": 6}, "formation_energy_ev_per_atom": {"mean": 0.016, "standard_error": 0.002, "cells": 6}, "reuss_lower_bound_on_youngs_modulus_gpa": null, "neighbours": {"Ge": {"Ge": {"number": 0.021, "median_distance_angstrom": 2.525}, "Se": {"number": 2.24, "median_distance_angstrom": 2.387}, "Te": {"number": 1.688, "median_distance_angstrom": 2.62}}, "Se": {"Ge": {"number": 1.706, "median_distance_angstrom": 2.387}, "Te": {"number": 0.294, "median_distance_angstrom": 2.604}}, "Te": {"Ge": {"number": 0.429, "median_distance_angstrom": 2.62}, "Se": {"number": 0.098, "median_distance_angstrom": 2.604}, "Te": {"number": 1.608, "median_distance_angstrom": 2.808}}}, "spectrum": {"note": "Near and below the gap it includes the defect states that so fast a quench leaves. There one cell's transition can dominate, and so coarse a mesh can exaggerate it.", "photon_energy_ev": [0.3, 0.8, 1.3, 1.8, 2.3, 2.8, 3.3, 3.8], "epsilon_2": [0.0, 2.372, 5.177, 10.349, 13.349, 13.952, 12.023, 9.361]}, "each_cells_hse06_gap_between_levels_at_gamma_ev": [null, 0.42, 0.963, 0.973, 1.178, null], "hse06_shift_of_the_spectrum_ev": 0.346, "each_cells_refractive_index": [3.931, 3.768, 3.756, 3.888, 3.775, 3.575], "notes_on_the_results": {"why_null": "Values of youngs_modulus_gpa and reuss_lower_bound_on_youngs_modulus_gpa that aren't known to be sound are left out.", "remarks": ["Cell 1 gave no response to a field. As VASP had left it, its gap in r²SCAN is under 0.25 eV, which is too narrow for a finite field.", "Cell 2 gave no response to a field. As VASP had left it, its gap in r²SCAN is under 0.25 eV, which is too narrow for a finite field.", "Cell 3 gave no response to a field. The electrons didn't reach self-consistency.", "Cell 4 gave no response to a field. As VASP had left it, its gap in r²SCAN is under 0.25 eV, which is too narrow for a finite field.", "HSE06's highest filled and lowest empty levels at Γ may be a defect's.", "HSE06's shift is how much further apart it puts the six levels on each side of the gap, on average, than r²SCAN does.", "Tauc's line is fitted to the cells' mean r²SCAN spectrum of independent electrons, raised by HSE06's shift, where α is 100,000 to 400,000 cm⁻¹.", "The cells that have a spectrum have a mean density of 5.212 g/cm³.", "The index depends on the place and the shape of its cut. With a linear ramp from 0.2 eV below the cut to 0.2 eV above it, in place of the cap, it would be 3.847."]}, "run_times": ["melt and quench on a learned NEP in LAMMPS, and an anneal on PET-MAD-S 1.6, 6 runs (100 atoms): 1,037 to 1,092 s each on 4 vCPUs (AMD EPYC, Intel Xeon).", "r²SCAN+rVV10 relaxation in our DFT code, 6 runs (100 atoms): 92 to 450 s each on 8 vCPUs (AMD EPYC, Intel Xeon).", "r²SCAN optical spectrum and HSE06 levels in our DFT code, 6 runs (100 atoms): 141 to 219 s each on 16 vCPUs (AMD EPYC, Intel Xeon)."]}